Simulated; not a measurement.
{"formula": "CuHg2InS4", "space_group": "Pmn2_1", "property": "pair of antisites", "of": {"defect": "Cu and Hg on each other's sites", "charge": 0}, "method": {"name": "r²SCAN supercell, relaxed in a fixed cell", "program": "dft", "known_error": "It wasn't checked against measurement; in our tests larger cells changed it by up to 0.52 eV, and may change it by more where the two atoms aren't neighbours or leave their sites."}, "notes": ["Two nearby atoms of unlike elements, from among Cu, Hg and In, were exchanged in a supercell of 48 atoms that repeats every 9.7 Å, and all atoms were relaxed in the fixed cell.", "The values leave out spin–orbit coupling.", "The remaining notes are on the crystal's structure and ground state.", "r²SCAN puts Cu's and Ag's filled d levels too high, so such a compound's gap is typically 0.6 to 1.1 eV too narrow, and can close."], "values": {"energy_to_exchange_two_nearby_atoms_eV": 0.18}, "structure": {"cell": {"a": 8.022, "b": 7.059, "c": 6.648}, "sites": [["Cu", "2a", 0, 0.1621, 0], ["Hg", "4b", 0.2488, 0.3318, 0.4942], ["In", "2a", 0, 0.8377, 0.4979], ["S", "2a", 0, 0.1577, 0.6538], ["S", "2a", 0, 0.8601, 0.1239], ["S", "4b", 0.2359, 0.3202, 0.1069]], "relaxed_in": "r²SCAN", "starting_structure": "a calculated one from the Alexandria database"}, "ground_state": {"method": "r²SCAN", "program": "dft", "energy_above_hull_meV_per_atom": 15, "magnetic_order": "none"}, "notes_on_the_results": {"notes": ["The cheapest pair is Cu–Hg (4.10 Å), whose exchange takes 0.18 eV.", "The mean distance to the atoms that were nearest to each site goes from 2.30 to 2.57 Å with Hg on Cu's site (4 S) and from 2.57 to 2.31 Å with Cu on Hg's site (4 S).", "A learned potential (PET-OMat) gave DFT its first guesses, and found no other low minimum by pushing the atoms around this pair, leaving aside any in which it goes back. Also relaxed: Cu–Hg (4.09 Å), 0.02 eV higher; Hg–In (4.09 Å), 0.04 eV higher; Cu–Hg (4.03 Å), 0.04 eV higher; Hg–In (4.02 Å), 0.05 eV higher; Hg–In (4.05 Å), 0.05 eV higher; Cu–In (4.02 Å), 0.24 eV higher; Cu–In (4.01 Å), 0.35 eV higher; Cu–In (4.05 Å), 0.41 eV higher. Part of that comparison is only on the relaxation's coarser k-points."]}, "run_times": {"this_property": ["The learned potential PET-OMat, relaxations of a supercell with an antisite pair (48 atoms, 9 defect positions): 30 s on 16 vCPUs (Intel Xeon).", "r²SCAN relaxation in a fixed cell, 7 runs (48 atoms, 18 k-points): from 29 s (4 steps) to 57 s (5 steps) on 16 vCPUs, summing to 5.0 min.", "r²SCAN relaxation in a fixed cell, 3 runs (48 atoms, 18 k-points): from 5 s (4 steps) to 6 s (6 steps) on one H100 GPU, summing to 16 s.", "r²SCAN single point, 20 runs: from 43 s (16 atoms, 54 k-points) to 7.9 min (48 atoms, 18 k-points, spin-polarised) on 4 vCPUs, summing to 75 min.", "r²SCAN single point, 4 runs (48 atoms, 140 k-points): 9 s each on one H100 GPU, summing to 36 s.", "r²SCAN single point, 2 runs (48 atoms, 140 k-points): 2.0 to 2.2 min each on 16 vCPUs (AMD EPYC).", "Together these used 7.6 vCPU-hours and 52 s of an H100.", "Its runs, timed or not, include those on the perfect crystal."]}}